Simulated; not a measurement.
{"material": "amorphous Si₈₃Zn₁₇ oxide", "family": "silicate glasses and oxynitrides", "design": {"base": "Si", "second": "Zn", "second_percent": 17, "third": null, "third_percent": 0, "fourth": null, "fourth_percent": 0, "nitrogen": 0}, "nominal_atomic_percent": {"O": 64.66, "Si": 29.33, "Zn": 6.01}, "method": "One cell of this glass, which learned potentials quenched from the melt and DFT then relaxed. One cell's values scatter about the glass's. Springs kept the hot anions from pairing. So fast a quench leaves more disorder than a real glass has, and the composition may really crystallise or unmix. VASP then calculated the cells in r²SCAN+rVV10 at one k-point, without spin. A learned potential proposes how the ions follow a strain or a field, and directions in which it slides are pinned. That can leave one cell's modulus a fifth too high. The moduli are Voigt's averages, an upper bound. Neighbours are counted within 1.32 times the cation's usual distance to its three nearest anions, and their means are over the cations. The mean bond length averages each kind of bond's median. The formation energy is from the elements' crystals and molecules, with no correction. The electrons' responses are plain r²SCAN's. The spectrum is of independent electrons on a finer mesh, with the empty bands raised by HSE06's shift. Tauc's line is fitted where α is 30,000 to 200,000 per cm, and no gap is given where it ends well below the cells' lowest transitions. The index is at 633 nm, from ε∞ in a finite field, with that spectrum's dispersion.", "check_against_measurements": {"summary": "Against measurements on dense films and bulk glasses of oxides and oxynitrides, this method's mean error, and its root-mean-square error in a change, were: density 1% low and 5% (45 cases); Young's modulus 18% low and 21% (29 cases); index 1% high and 3% (34 cases); dielectric constant κ 3% low and 37% (76 cases); Tauc gap 13% low and 23% (31 cases, and 1 with no value). Over amorphous materials of all sorts, they were 1% high and 2% for 50 bond lengths, and 1% high and 13% for 53 coordination numbers. No formation energy or thermal conductivity was compared.", "properties": {"density": {"bar": "met", "least_change_taken_as_resolved": "12%"}, "Young's modulus": {"bar": "missed, with an error in a change of 21% (23% among films), against a bar of 11% and 64% for predicting no change", "least_change_taken_as_resolved": "26%"}, "refractive index": {"bar": "missed, with an error in a change of 4.1% among films, against a bar of 3.5% and 19% for predicting no change", "least_change_taken_as_resolved": "7%"}, "dielectric constant κ": {"bar": "missed, with an error in a change of 37% (45% among films), against a bar of 15% and 90% for predicting no change", "least_change_taken_as_resolved": "45%"}, "Tauc gap": {"bar": "missed, with an error in a change of 23%, against a bar of 9% and 39% for predicting no change", "least_change_taken_as_resolved": "26%"}, "mean bond length": {"bar": "missed, with an error in a change of 2.7% among films, against a bar of 2% and 22% for predicting no change", "least_change_taken_as_resolved": "4%"}, "mean coordination number": {"bar": "missed, with an error in a change of 13% (15% among films), against a bar of 10% and 69% for predicting no change", "least_change_taken_as_resolved": "17%"}}}, "atoms_in_the_cell": {"O": 64, "Si": 29, "Zn": 6}, "density_g_per_cm3": 2.627, "youngs_modulus_gpa": 74.514, "mean_coordination": 3.971, "mean_bond_length_angstrom": 1.674, "formation_energy_ev_per_atom": -2.778, "bulk_modulus_gpa": 40.599, "shear_modulus_gpa": 31.201, "failures": [], "structure_from_the_learned_potential": {"cubic_cell_side_angstrom": 11.263, "positions_angstrom": {"O": [[10.376, 4.368, 2.468], [5.231, 2.749, 11.088], [8.297, 7.799, 1.398], [8.523, 9.026, 3.676], [4.709, 9.319, 9.812], [10.782, 2.038, 3.556], [1.947, 0.403, 1.003], [3.535, 4.718, 0.526], [10.4, 5.656, 9.245], [1.29, 0.057, 7.619], [3.635, 7.181, 10.813], [9.624, 11.253, 4.719], [0.317, 1.346, 10.232], [7.836, 4.916, 9.028], [5.622, 9.243, 7.047], [9.059, 0.659, 10.128], [6.633, 7.164, 3.341], [3.452, 9.371, 0.97], [3.466, 9.302, 5.649], [7.12, 1.171, 0.954], [4.954, 6.449, 8.258], [3.855, 10.985, 7.612], [6.374, 0.627, 9.922], [7.692, 10.077, 5.864], [5.471, 4.846, 2.891], [1.271, 10.675, 5.033], [5.188, 0.147, 5.374], [10.385, 4.768, 5.085], [2.095, 6.721, 1.582], [2.506, 1.646, 5.789], [7.832, 7.495, 10.115], [11.21, 1.523, 6.14], [3.726, 3.062, 3.979], [1.843, 8.431, 3.677], [9.712, 3.176, 9.919], [7.787, 10.275, 8.453], [8.364, 2.587, 2.762], [4.585, 0.389, 0.705], [7.424, 0.149, 3.429], [7.826, 7.845, 7.474], [9.397, 6.589, 3.45], [8.979, 2.542, 5.444], [0.893, 6.019, 3.691], [1.424, 5.703, 10.568], [10.16, 2.099, 0.975], [6.171, 3.373, 4.94], [5.851, 8.18, 0.607], [3.98, 4.194, 9.285], [2.286, 8.993, 8.385], [5.574, 5.909, 5.308], [10.88, 8.624, 8.433], [1.108, 3.95, 8.607], [5.739, 4.215, 7.349], [5.752, 2.12, 2.788], [7.925, 4.967, 6.001], [3.233, 4.881, 6.825], [1.072, 8.328, 6.168], [2.533, 0.013, 9.864], [2.612, 2.494, 10.769], [7.763, 9.895, 11.095], [3.413, 10.991, 3.059], [1.321, 6.587, 8.114], [9.761, 3.829, 7.487], [3.761, 6.688, 3.593]], "Si": [[0.789, 5.427, 9.112], [0.965, 8.129, 7.778], [9.932, 2.811, 2.391], [8.185, 7.603, 2.989], [4.412, 8.585, 11.191], [7.266, 9.333, 7.226], [9.232, 4.062, 5.957], [1.356, 0.605, 6.099], [2.686, 6.076, 0.236], [7.729, 10.995, 9.906], [1.825, 1.098, 10.822], [4.384, 4.949, 7.925], [2.18, 6.936, 3.161], [5.763, 1.232, 0.035], [7.208, 1.467, 2.527], [7.404, 8.341, 0.156], [10.604, 5.507, 3.632], [5.248, 3.409, 3.603], [10.072, 1.787, 10.657], [3.855, 3.521, 10.735], [2.537, 10.628, 8.431], [1.946, 9.182, 5.094], [6.346, 4.626, 5.928], [3.348, 10.915, 1.498], [4.584, 10.318, 6.311], [5.336, 6.245, 3.73], [10.086, 1.498, 4.905], [8.255, 10.423, 4.412], [9.309, 4.446, 9.005]], "Zn": [[6.87, 6.496, 8.674], [9.292, 7.847, 8.911], [3.025, 3.48, 5.712], [3.901, 1.029, 4.269], [0.176, 2.696, 7.723], [4.274, 8.186, 8.401]]}}, "structure_relaxed_by_dft": {"cubic_cell_side_angstrom": 11.213, "positions_angstrom": {"O": [[10.389, 4.319, 2.468], [5.193, 2.759, 10.997], [8.261, 7.737, 1.384], [8.551, 8.97, 3.643], [4.687, 9.308, 9.755], [10.774, 2.003, 3.58], [1.88, 0.403, 0.968], [3.528, 4.739, 0.528], [10.324, 5.641, 9.145], [1.313, 0.136, 7.615], [3.557, 7.181, 10.731], [9.618, 11.165, 4.716], [0.306, 1.387, 10.069], [7.763, 4.858, 9.006], [5.604, 9.19, 7.004], [9.018, 0.643, 10.076], [6.613, 7.175, 3.344], [3.413, 9.347, 0.954], [3.462, 9.254, 5.611], [7.086, 1.175, 0.921], [4.927, 6.438, 8.215], [3.87, 10.968, 7.534], [6.327, 0.622, 9.851], [7.657, 10.007, 5.816], [5.485, 4.848, 2.869], [1.28, 10.654, 5.026], [5.196, 0.143, 5.289], [10.351, 4.695, 5.102], [2.055, 6.698, 1.583], [2.52, 1.673, 5.746], [7.787, 7.45, 10.059], [11.159, 1.523, 6.153], [3.701, 3.092, 3.933], [1.821, 8.408, 3.649], [9.645, 3.195, 9.987], [7.76, 10.211, 8.405], [8.363, 2.568, 2.721], [4.535, 0.42, 0.696], [7.426, 0.133, 3.384], [7.811, 7.772, 7.426], [9.356, 6.511, 3.45], [8.908, 2.482, 5.421], [0.907, 5.979, 3.728], [1.374, 5.655, 10.518], [10.212, 1.998, 1.004], [6.153, 3.352, 4.912], [5.796, 8.119, 0.596], [3.894, 4.209, 9.22], [2.289, 8.996, 8.338], [5.582, 5.886, 5.296], [10.829, 8.614, 8.421], [1.077, 3.936, 8.488], [5.672, 4.177, 7.321], [5.741, 2.117, 2.765], [7.911, 4.905, 6.04], [3.2, 4.945, 6.738], [1.062, 8.314, 6.145], [2.582, 0.082, 9.807], [2.554, 2.543, 10.745], [7.699, 9.843, 11.053], [3.352, 10.973, 3.043], [1.333, 6.587, 8.094], [9.705, 3.683, 7.52], [3.751, 6.67, 3.587]], "Si": [[0.774, 5.394, 9.037], [0.963, 8.121, 7.754], [9.945, 2.764, 2.398], [8.174, 7.549, 2.979], [4.369, 8.557, 11.124], [7.253, 9.26, 7.178], [9.208, 3.977, 5.987], [1.359, 0.65, 6.072], [2.632, 6.066, 0.226], [7.677, 10.931, 9.853], [1.812, 1.13, 10.751], [4.329, 4.952, 7.863], [2.168, 6.904, 3.162], [5.721, 1.244, 0.011], [7.194, 1.459, 2.5], [7.355, 8.282, 0.155], [10.576, 5.445, 3.656], [5.234, 3.411, 3.573], [10.009, 1.771, 10.638], [3.819, 3.548, 10.677], [2.572, 10.621, 8.386], [1.935, 9.157, 5.064], [6.331, 4.588, 5.921], [3.296, 10.887, 1.481], [4.594, 10.274, 6.24], [5.329, 6.238, 3.723], [10.054, 1.465, 4.92], [8.25, 10.358, 4.378], [9.243, 4.4, 8.977]], "Zn": [[6.822, 6.443, 8.647], [9.273, 7.742, 8.861], [2.948, 3.521, 5.66], [3.878, 1.063, 4.24], [0.161, 2.428, 8.02], [4.256, 8.175, 8.326]]}}, "run_times": ["melt and quench on the learned potential PET-MAD-S 1.6, 6 runs (99 atoms): 3,262 to 10,519 s each on 4 vCPUs (AMD EPYC, Intel Xeon).", "r²SCAN+rVV10 relaxation in VASP, 6 runs (99 atoms): 401 to 2,779 s each on 16 vCPUs (AMD EPYC, Intel Xeon).", "r²SCAN response to a field in VASP, 4 runs (99 atoms): 768 to 1,170 s each on 16 vCPUs (Intel Xeon).", "r²SCAN response to a field in VASP (again, by damped steps, as the Born charges had missed their sum rule), 2 runs (99 atoms): 854 to 1,179 s each on 16 vCPUs (AMD EPYC).", "r²SCAN+rVV10 force constants in VASP, 4 runs (99 atoms): 790 to 1,232 s each on 16 vCPUs (AMD EPYC, Intel Xeon).", "r²SCAN+rVV10 elastic constants in VASP, 6 runs (99 atoms): 1,498 to 4,752 s each on 16 vCPUs (AMD EPYC, Intel Xeon).", "HSE06 levels in VASP, 4 runs (99 atoms): 138 to 166 s each on 16 vCPUs (AMD EPYC, Intel Xeon).", "r²SCAN optical spectrum in VASP, 4 runs (99 atoms): 443 to 949 s each on 16 vCPUs (AMD EPYC, Intel Xeon)."]}